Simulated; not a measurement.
{"formula": "Na9U3Si4O20F2", "space_group": "P2/m", "property": "relaxed structure and formation energy", "method": {"name": "r²SCAN+U (U = 1 eV on uranium)", "program": "dft", "known_error": "On oxides and halides of Ce and uranium in our tests, it missed measured formation enthalpies by 0.04 eV per atom on average."}, "notes": ["The values with spin–orbit coupling rest on a further run, with no atom moved and the spins started along c. All the others leave it out.", "The hull is built from a list of measured and predicted phases of these elements, in the same method. Most of those were relaxed by a learned potential and then loosely by DFT, which in a few left the potential's cell as it was.", "The energies of the metals with a U, and of O₂, F₂ and Cl₂, each have a shift that is fitted to measured formation enthalpies.", "In our tests on fluorides of Cr and Co, the method favoured the metal's higher valence by about 0.2 eV per metal atom, which bears on the energy above the hull.", "A label such as Na1 counts that element's sites, in the structure's order.", "Our list of phases has no other structure of this formula, so none was compared.", "The moments on uranium are the spins alone, without the orbital moment, which opposes the spin and is usually as large or larger. The real moments on uranium, and their order, may be quite different, or they may vanish.", "Uranium has no stable isotope, so this crystal is radioactive.", "Its band edges weren't searched for again with spin–orbit coupling, so its gap with that may be too wide. Its two gaps alone don't show whether spin–orbit coupling has inverted the bands.", "The formation energy isn't corrected for spin–orbit coupling.", "In our tests on UO₂, CeO₂ and CeF₃, the gap in r²SCAN+U was about 1 to 3 eV too narrow (against the measured gaps in Chen and Kaltsoyannis, J. Phys. Chem. C 126, 11426, 2022; Lukens et al., Chemical Science, 2023; and Itoh et al., Journal of Luminescence, 2009).", "With spin–orbit coupling a gap in r²SCAN+U is usually too narrow, unless the bands are inverted, so it needn't be nearer the real one than the gap without.", "r²SCAN+U can choose the wrong magnetic order, or give one to a crystal that really has none."], "caution": "Some of these results are doubtful; see the notes after them.", "values": {"formation_energy_eV_per_atom": -2.927, "energy_above_hull_meV_per_atom": 0, "band_gap_eV": 0.67, "gap_is_direct": true, "least_direct_gap_eV": 0.67, "density_g_per_cm3": 4.53, "volume_Å3_per_atom": 13.42, "magnetic_order": "ferromagnetic", "kind_of_order_is_decided_in_this_method": false, "net_moment_μB_per_formula_unit": 1.0, "band_gap_with_spin_orbit_eV": 0.41, "dimensions_of_bonding": 3, "is_polar": false, "nearest_neighbours_Å": {"Si–O": 1.61, "U–O": 1.85, "Na–F": 2.21, "Na–O": 2.29}, "neighbours": {"Na1": "6 O (4 at 2.39 and 2 at 2.50 Å) [NaO₆ octahedron, angles 78 to 102°]", "Na2": "6 O (2 at 2.34, 2 at 2.49 and 2 at 2.56 Å) [NaO₆ octahedron, angles 75 to 104°]", "Na3 and Na4": "2 F at 2.26 Å and 4 O at 2.39 to 2.59 Å [NaF₂O₄ octahedron, angles 68 to 107°]", "Na5": "1 F at 2.21 Å and 7 O (1 at 2.29 and 6 at 2.65 to 3.06 Å) [distorted NaFO₇ hexagonal bipyramid]", "U1": "6 O (2 at 1.91 and 4 at 2.37 Å, the nearest two 180° apart) [UO₆ octahedron, uneven bonds, angles 79 to 101°; 2 more O at 3.17 Å]", "U2": "6 O (2 at 1.85 to 1.86 and 4 at 2.22 to 2.23 Å, the nearest two 179° apart) [UO₆ octahedron, uneven bonds, angles 86 to 94°]", "Si": "4 O (1 at 1.61 and 3 at 1.63 Å) [SiO₄ tetrahedron, angles 103 to 114°]", "O1": "1 U at 1.86 Å and 4 Na (2 at 2.57 and 2 at 2.59 Å)", "O2 and O4": "1 U at 1.85 to 1.91 Å and 3 Na at 2.29 to 2.56 Å", "O3": "2 Si at 1.63 Å (160° apart) and 2 Na at 2.83 and 3.06 Å", "O5": "1 Si at 1.63 Å, 1 U at 2.22 Å and 2 Na at 2.39 and 2.69 Å", "O6 and O7": "1 Si at 1.61 to 1.63 Å, 2 Na at 2.34 to 2.65 Å and 1 U at 2.23 to 2.37 Å", "F": "5 Na (1 at 2.21 and 4 at 2.26 Å)"}, "shortest_distances_of_other_pairs_Å": {"Na–Na": 2.93, "Si–Si": 3.21, "Na–Si": 3.34, "U–Si": 3.35, "Na–U": 3.47}, "lowest_mixture_of_other_formulas": [{"formula": "Na2USiO6", "space_group": "P4_2/m", "share_of_atoms": 0.526, "formation_energy_eV_per_atom": -2.905, "structure_is_by_analogy": true}, {"formula": "Na2Si2O5", "space_group": "P2_1/c", "share_of_atoms": 0.237, "formation_energy_eV_per_atom": -2.81, "structure_is_from": "the Materials Project"}, {"formula": "NaUO3", "space_group": "Pnma", "share_of_atoms": 0.132, "formation_energy_eV_per_atom": -3.117, "structure_is_from": "the Materials Project"}, {"formula": "NaF", "space_group": "Fm-3m", "share_of_atoms": 0.105, "formation_energy_eV_per_atom": -2.962, "structure_is_from": "the Materials Project"}], "energy_above_that_mixture_meV_per_atom": -10}, "structure": {"cell": {"a": 5.866, "b": 7.391, "c": 11.81, "beta": 95.09}, "sites": [["Na", "1a", 0, 0, 0], ["Na", "2j", 0.5, 0.248, 0], ["Na", "2k", 0, 0.2727, 0.5], ["Na", "2l", 0.5, 0.274, 0.5], ["Na", "2n", 0.2826, 0.5, 0.721], ["U", "1b", 0, 0.5, 0], ["U", "2m", 0.2877, 0, 0.713], ["Si", "4o", 0.2022, 0.2828, 0.2366], ["O", "2m", 0.2638, 0, 0.5544], ["O", "2m", 0.3153, 0, 0.8706], ["O", "2n", 0.194, 0.5, 0.2597], ["O", "2n", 0.2612, 0.5, 0.9137], ["O", "4o", 0.0115, 0.206, 0.6984], ["O", "4o", 0.1745, 0.2517, 0.1013], ["O", "4o", 0.4481, 0.2158, 0.297], ["F", "2n", 0.2555, 0.5, 0.5334]], "relaxed_in": "r²SCAN+U (U = 1 eV on uranium)", "before_relaxation": {"source": "a measured one from the Crystallography Open Database", "space_group": "P-1", "cell": {"a": 5.789, "b": 7.423, "c": 12.092, "alpha": 90.75, "beta": 96.09, "gamma": 90.9}, "sites": [["Na", "1a", 0, 0, 0], ["Na", "2i", 0, 0.2689, 0.4997], ["Na", "2i", 0.2876, 0.5002, 0.7181], ["Na", "2i", 0.4991, 0.273, 0.5001], ["Na", "2i", 0.4999, 0.7576, 0], ["U", "1c", 0, 0.5, 0], ["U", "2i", 0.2858, 0.9999, 0.7152], ["Si", "2i", 0.2036, 0.2856, 0.235], ["Si", "2i", 0.2036, 0.7143, 0.2349], ["O", "2i", 0.0107, 0.2081, 0.7023], ["O", "2i", 0.0116, 0.7915, 0.7023], ["O", "2i", 0.1724, 0.2597, 0.1012], ["O", "2i", 0.173, 0.7398, 0.1006], ["O", "2i", 0.2017, 0.4999, 0.2595], ["O", "2i", 0.2584, 0.4996, 0.9151], ["O", "2i", 0.262, 0.9998, 0.5606], ["O", "2i", 0.3128, 0, 0.8701], ["O", "2i", 0.4493, 0.2147, 0.2906], ["O", "2i", 0.4495, 0.786, 0.2905], ["F", "2i", 0.2582, 0.4999, 0.5304]]}}, "measured": ["Measured at an unlisted temperature, in space group P-1: a = 5.789 Å, b = 7.423 Å, c = 12.092 Å, α = 90.75°, β = 96.09° and γ = 90.90° (Inorganic Chemistry, 2013; COD 4335252). The relaxed volume is 1.3% smaller. The relaxed crystal is more symmetric than the measured one: its cell's shape differs by strains of up to 2.4%, and its atoms are displaced by up to 0.08 Å."], "notes_on_the_results": {"notes": ["DFT reaches this structure both by itself and after a learned potential has taken the relaxation's first steps. No distortion of lower symmetry was looked for, except any that an order of spins or orbitals brings, so the crystal may be unstable against one.", "The lowest orders that were compared lie within 1 meV per magnetic atom of each other, so in this method the crystal would order only below about 10 K, if at all, unless other pairs of spins couple more strongly.", "The crystal's relaxation began in space group P-1 with 38 atoms in the primitive cell, and ended within 0.03 Å of the higher symmetry of space group P2/m.", "Through its 4 to 7 O and 0 to 2 F, each Na shares edges with 4 to 6 Na, 2 U and 0 to 4 Si, and corners with 0 to 4 Na, 0 to 2 U and 0 to 4 Si. Through its 6 O, U1 shares edges with 6 Na, and corners with 2 Na and 4 Si. Through its 6 O, U2 shares edges with 6 Na, and corners with 3 Na and 4 Si. Through its 4 O, Si shares edges with 2 Na, and corners with 4 Na, 3 U and 1 Si (Si–O–Si 160°).", "The formation energy is relative to bcc Na, uranium's fitted energy, diamond Si, O₂'s fitted energy and F₂'s fitted energy.", "The relaxed crystal is itself among the listed phases, one from the Materials Project, and the Materials Project or the COD lists a sample in its space group.", "The magnetic order is undecided, since the lowest states are too close to rank with confidence.", "Occupations of the f shells' natural orbitals, out of 1 for each spin, with U = 1 eV on uranium: U1, majority 1.00, 0.45, 0.17 × 2, 0.07, 0.06, 0.03 and minority 0.38, 0.16 × 2, 0.07, 0.05, 0.03, 0.00; U2, 0.51, 0.23, 0.22, 0.15, 0.11, 0.07, 0.00 in both spins. These 5f orbitals are found without spin–orbit coupling, which would mix them, so the real states are combinations of them.", "The electrons with a U may settle in several states, and this is the lowest that a search found in this cell.", "The band gap is direct, at Γ. Both edges of the gap belong to the majority spin. The valence bands are as high at the zone-boundary point k = (0.5, 0, −0.5), to within 0.01 eV. Here k is in the reciprocal axes of the conventional cell."]}, "run_times": {"relaxation_and_ground_state": ["The learned potential PET-OMat, first guess at the structure, which DFT may not use (38 atoms): 18 s on 4 vCPUs (AMD EPYC).", "r²SCAN+U single point, 21 runs: from 13 s (38 atoms, 36 k-points, light settings) to 3.1 min (38 atoms, 96 k-points, spin-polarised) on 16 vCPUs (AMD EPYC), summing to 30 min.", "r²SCAN+U search for the lowest filling of the orbitals, 3 runs (38 atoms, 6 k-points, spin-polarised, light settings): 49 s to 5.5 min each on 4 vCPUs (AMD EPYC), summing to 10 min.", "r²SCAN+U relaxation, 8 runs: from 3.4 min (38 atoms, 24 k-points, spin-polarised, 7 steps) to 28 min (38 atoms, 80 k-points, spin-polarised, 19 steps) on 16 vCPUs (AMD EPYC), summing to 1.7 h.", "r²SCAN+U single point with band energies, 3 runs (38 atoms, spin-polarised): from 97 s (30 k-points, bands at 14 k-points) to 5.9 min (96 k-points, bands at 142 k-points) on 16 vCPUs (AMD EPYC), summing to 11 min.", "r²SCAN+U+SOC single point with band energies (38 atoms, 30 k-points, bands at 14 k-points): 11 min on 16 vCPUs (AMD EPYC).", "Together these used 42 vCPU-hours."]}}